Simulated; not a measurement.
{"formula": "InGa2F9", "space_group": "P321", "property": "dielectric response", "method": {"name": "r²SCAN perturbation theory, at 0 K", "program": "our DFT code", "known_error": "In our tests against measurements, in r²SCAN, electronic permittivities of main-group and closed-shell compounds were typically 4% too high (65 crystals), and static ones under 20 were 4% off (85, mostly measured at room temperature)."}, "notes": ["The indices and the reflectance, at normal incidence, hold well below the gap and above the vibrations, and the polarisability is by Clausius and Mossotti's relation. A single permittivity is a mean over directions, and the single index and the reflectance follow from the mean electronic permittivity. The principal indices are listed lowest first, and the birefringence is their spread.", "Tensors have x along a and y in the plane of a and b, and a Born tensor is that of the atom at its site's listed position, with a row for each direction of the field. An element's sites are numbered in the structure's order.", "The listed frequencies are harmonic, at Γ and transverse, with each degenerate set given once. Stability away from Γ wasn't calculated.", "The static permittivity is for a cell that keeps its shape, so it leaves out any part from a piezoelectric strain.", "The remaining notes are on the crystal's structure and ground state.", "The gap of a halide in r²SCAN is typically 25 to 35% too narrow, by our tests."], "structure": {"cell": {"a": 5.001, "c": 7.007}, "sites": [["In", "1a", 0, 0, 0], ["Ga", "2d", "1/3", "2/3", 0.3469], ["F", "3f", 0.6174, 0, 0.5], ["F", "6g", 0.0504, 0.3457, 0.1871]], "relaxed_in": "r²SCAN", "starting_structure": "a calculated one, made by putting other elements into a structure from the Materials Project or the Crystallography Open Database and relaxing it with the learned potential PET-OMat"}, "values": {"static_permittivity": 5.87, "electronic_permittivity": 2.23, "ionic_permittivity": 3.64, "refractive_index": 1.49, "principal_refractive_indices": [1.485, 1.485, 1.51], "birefringence": 0.024, "reflectance_below_the_gap": 0.039, "electronic_polarisability_Å3_per_formula_unit": 10.5, "static_permittivity_tensor": [[5.65, 0, 0], [0, 5.65, 0], [0, 0, 6.32]], "electronic_permittivity_tensor": [[2.21, 0, 0], [0, 2.21, 0], [0, 0, 2.28]], "born_charges_e": [{"site": "In", "mean": 3.26, "tensor": [[3.14, 0, 0], [0, 3.14, 0], [0, 0, 3.5]]}, {"site": "Ga", "mean": 3.22, "tensor": [[3.17, -0.29, 0], [0.29, 3.17, 0], [0, 0, 3.33]]}, {"site": "F1", "mean": -1.08, "tensor": [[-0.75, 0, 0], [0, -1.38, -0.51], [0, -0.55, -1.12]]}, {"site": "F2", "mean": -1.08, "tensor": [[-0.75, -0.01, -0.03], [-0.04, -1.35, -0.55], [-0.02, -0.5, -1.13]]}], "infrared_active_frequencies_cm-1": [94, 143, 154, 163, 199, 217, 218, 266, 301, 315, 336, 338, 435, 483, 548, 554, 650], "permittivity_that_each_adds": [0.01, 0.07, 0.23, 0.67, 0.04, 0.58, 0.85, 0.0, 0.23, 0.0, 0.0, 0.29, 0.04, 0.02, 0.26, 0.34, 0.0], "other_optical_frequencies_cm-1": [204, 221, 279, 347, 642], "highest_polar_longitudinal_frequency_cm-1": 655}, "ground_state": {"method": "r²SCAN", "program": "our DFT code", "energy_above_hull_meV_per_atom": 25, "magnetic_order": "none"}, "repeats": [{"of": "the dielectric response", "report": ["VASP calculated the response to a field from finite fields, and the vibrations at Γ from displacements in r²SCAN, for the crystal as our DFT code relaxed it.", "Electronic permittivity ε∞, with the ions held: 2.20 in the plane of a and b and 2.27 along c, with a mean of 2.22. Well below the gap and above the vibrations, the mean gives a refractive index of 1.491, and the birefringence is 0.024, with the higher index for a field along c.", "Born charges in e, as means over directions: In +3.26, Ga +3.22, F1 −1.08 (principal values −1.79, −0.75 and −0.70), F2 −1.07 (principal values −1.78, −0.74 and −0.70).", "Static permittivity, with the ions free and the cell held: 5.65 in the plane of a and b and 6.32 along c, with a mean of 5.87. Of the 3.65 that the ions add to the mean, 0.86 comes from the vibration at 216 cm⁻¹ (kinetic energy 72% F and 25% Ga), 0.68 from that at 163 cm⁻¹ (63% F and 34% In) and 0.59 from that at 216 cm⁻¹ (59% F and 39% Ga). The lowest vibration that adds 0.1 or more is at 153 cm⁻¹ (67% F and 30% In), and adds 0.23. The polar vibrations' mean frequency, weighted by what each adds and taken over inverse squares, is 218 cm⁻¹. That leaves out those under 153 cm⁻¹, which together add only 0.09.", "Optical vibrations at Γ, without the longitudinal shift, run from 91 to 657 cm⁻¹, and number 33. The lowest one's kinetic energy is 87% F, and the highest one's 96% F. With the field that a long polar wave brings, the highest frequency in any direction is 662 cm⁻¹, and that vibration's kinetic energy is 86% F and 14% Ga.", "VASP's response to a field is on a fixed k-mesh, and unlike our DFT code's has no test of its own error. We set its finite fields up to 2.5 times as strong as those from which VASP warns of tunnelling."]}], "notes_on_the_results": {"notes": ["Of the 3.64 that the ions add to the mean permittivity, 0.85 comes from the vibration at 218 cm⁻¹ (kinetic energy 72% F and 25% Ga), 0.67 from that at 163 cm⁻¹ (62% F and 35% In) and 0.58 from that at 217 cm⁻¹ (59% F and 40% Ga). The lowest vibration that adds 0.1 or more is at 154 cm⁻¹ (67% F and 30% In), and adds 0.23. The polar vibrations' mean frequency, weighted by what each adds and taken over inverse squares, is 220 cm⁻¹.", "The lowest optical vibration's kinetic energy is 86% F, and the highest one's 96% F."]}, "run_times": {"this_property": ["Our DFT code, r²SCAN DFPT Γ-point phonons, permittivity and Born charges with their ground state (12 atoms, 72 k-points, further k-points of its own for the field's response): 18 s on 16 vCPUs (AMD EPYC)."]}}